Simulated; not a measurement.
{"material": "amorphous Si₀.₆Be₀.₄O₁.₆ on GaN", "family": "amorphous insulators on GaN and silicon carbide", "design": {"channel": "GaN", "host": "Si", "guest": "Be", "share": 0.4, "nitrogen": 0}, "what": "one cell of amorphous Si₀.₆Be₀.₄O₁.₆", "formula": "Be19O77Si29", "method": "Quenched from the melt with the learned potential PET-MAD, which also gave the vibrations, and relaxed with its cell in r²SCAN (our DFT code). The gap with vibrations is from one snapshot, so its difference from the gap at rest is noisy. A gap is at Γ. It passes over one filled level for every 20 anions, and up to as many empty ones that are spread over fewer than ten atoms. The optical permittivity is from r²SCAN in VASP.", "check_against_measurements": {"summary": "Barriers for holes were compared with 18 photoemission values from three groups, mostly of simple oxides on GaN. A change of insulator within one group's values was 0.63 eV off, against 1.03 eV for predicting no change, but among the metal oxides alone it was hardly better than predicting no change. Barriers for electrons failed the same check (1.6 eV off, no better than no change), and oxynitrides, the interface's own dipole and the other properties are unchecked.", "properties": {"barrier for holes": {"bar": "missed, with an error in a change of 0.63 eV, where 0.5 was allowed and predicting no change gives 1.03", "least_change_taken_as_resolved": "0.65 eV"}}, "failed": {"barrier for electrons": "an error in a change of 1.63 eV, against a bar of 0.50 and 1.60 for predicting no change"}}, "known_limit": "Against 12 measured cases on GaN and SiC, ten of this method's conduction edges were within about 0.8 eV, as often high as low. MgO's was about 3 eV too low, and that of an oxide of Al and Ti 1.5 eV too high. So a change in the barrier for electrons between insulators was no better than predicting none.", "caveats": ["By our own rule, a cell is partly crystallised if its cations' strongest Bragg peak is over half a perfect crystal's. Glassy ones have 0.15 to 0.4 of it, and some lie between.", "The hybrid's gaps of these glasses can miss those of real films by about 2 eV either way. Silica's is 9.9 eV against a measured 8.9 (Afanas'ev and Stesmans, 2000), and MgO's barriers on GaN are 2.3 eV for holes and 0.1 for electrons, against a measured 1.2 and 2.8 (Supardan and colleagues, 2019)."], "quench_ps": 13.8, "partly_crystallised": false, "density_g_cm3": 2.292, "optical_permittivity_zz": 2.274, "gap_ev": {"r2scan": 5.29, "hse06": 6.409, "dielectric_dependent_pbe0": 9.099, "dielectric_dependent_pbe0_with_vibrations": 8.572}, "cations": {"Be": {"anions_around": 3.368, "median_bond_angstrom": 1.606}, "Si": {"anions_around": 4.0, "median_bond_angstrom": 1.62}}, "largest_force_left_ev_angstrom": 0.029, "structure_from_learned_potential": {"lattice_angstrom": [[11.717, 0.0, 0.0], [0.0, 11.717, 0.0], [0.0, 0.0, 11.717]], "sites_fractional": [["Be", 0.3629, 0.7376, 0.7272], ["O", 0.3927, 0.2299, 0.499], ["O", 0.0341, 0.4771, 0.1495], ["O", 0.9295, 0.4418, 0.5922], ["Si", 0.4088, 0.3552, 0.4457], ["Be", 0.1152, 0.4027, 0.0561], ["O", 0.9201, 0.9898, 0.9161], ["Si", 0.438, 0.0993, 0.4685], ["Si", 0.2969, 0.0951, 0.2661], ["Si", 0.8158, 0.8909, 0.6625], ["Si", 0.1817, 0.4835, 0.8352], ["O", 0.7279, 0.3523, 0.6234], ["O", 0.7642, 0.1646, 0.7389], ["O", 0.2319, 0.0023, 0.1888], ["O", 0.9438, 0.927, 0.7019], ["Be", 0.6947, 0.7839, 0.0363], ["Si", 0.1983, 0.871, 0.1686], ["O", 0.9029, 0.279, 0.2033], ["Be", 0.0288, 0.5092, 0.6329], ["Si", 0.0202, 0.6563, 0.8358], ["O", 0.2662, 0.1984, 0.9592], ["Si", 0.9532, 0.145, 0.1552], ["O", 0.212, 0.4214, 0.954], ["O", 0.0647, 0.8663, 0.2018], ["O", 0.0631, 0.16, 0.0795], ["O", 0.6781, 0.5865, 0.7456], ["O", 0.3798, 0.1606, 0.1802], ["Si", 0.7733, 0.871, 0.4008], ["O", 0.9946, 0.3683, 0.9885], ["O", 0.1519, 0.6161, 0.86], ["O", 0.1164, 0.5473, 0.5281], ["O", 0.3211, 0.6586, 0.6279], ["O", 0.3031, 0.8364, 0.8078], ["Si", 0.7978, 0.2789, 0.3007], ["O", 0.571, 0.6413, 0.549], ["O", 0.0626, 0.4289, 0.7802], ["O", 0.6398, 0.7271, 0.1426], ["O", 0.3296, 0.0606, 0.776], ["O", 0.6123, 0.5763, 0.3264], ["Be", 0.7255, 0.6963, 0.799], ["Si", 0.5425, 0.2805, 0.9321], ["O", 0.4823, 0.1651, 0.9749], ["O", 0.206, 0.1946, 0.3128], ["Si", 0.678, 0.0663, 0.7906], ["Si", 0.1061, 0.5338, 0.2499], ["Si", 0.5682, 0.6297, 0.1965], ["O", 0.1261, 0.9724, 0.8273], ["Be", 0.4135, 0.4327, 0.7886], ["Be", 0.2215, 0.4974, 0.4504], ["Si", 0.8073, 0.0008, 0.9986], ["O", 0.555, 0.1203, 0.3984], ["O", 0.1564, 0.4282, 0.3353], ["O", 0.7505, 0.5243, 0.4805], ["O", 0.7992, 0.9148, 0.5297], ["O", 0.2715, 0.7959, 0.261], ["O", 0.9323, 0.6959, 0.51], ["Be", 0.2639, 0.6899, 0.5151], ["O", 0.932, 0.5657, 0.8961], ["O", 0.5806, 0.5105, 0.1263], ["Si", 0.6656, 0.6271, 0.4493], ["Be", 0.1461, 0.8958, 0.5132], ["O", 0.8892, 0.8701, 0.3294], ["O", 0.3233, 0.4415, 0.5213], ["O", 0.8046, 0.4506, 0.0828], ["O", 0.2872, 0.4629, 0.7503], ["Be", 0.4847, 0.1238, 0.1096], ["Be", 0.1818, 0.1993, 0.0589], ["O", 0.4357, 0.6507, 0.2245], ["Be", 0.9231, 0.4012, 0.1066], ["Si", 0.56, 0.6052, 0.6836], ["O", 0.0441, 0.6242, 0.3312], ["O", 0.1517, 0.758, 0.4956], ["O", 0.7197, 0.7443, 0.4132], ["O", 0.4269, 0.3619, 0.899], ["Si", 0.7395, 0.2992, 0.7501], ["O", 0.3501, 0.0381, 0.379], ["Si", 0.0063, 0.9402, 0.3076], ["O", 0.6647, 0.7421, 0.9069], ["Si", 0.3379, 0.8514, 0.9564], ["Be", 0.9025, 0.687, 0.6331], ["O", 0.8365, 0.3315, 0.4203], ["Si", 0.3081, 0.6646, 0.2693], ["Si", 0.2396, 0.9576, 0.7486], ["O", 0.5857, 0.0751, 0.1733], ["O", 0.7497, 0.154, 0.3091], ["Si", 0.6365, 0.0711, 0.298], ["O", 0.2109, 0.93, 0.6204], ["Be", 0.4444, 0.0626, 0.7031], ["Be", 0.6097, 0.4381, 0.342], ["O", 0.5378, 0.3955, 0.4355], ["Be", 0.3045, 0.3199, 0.9484], ["O", 0.6192, 0.318, 0.0408], ["Be", 0.3474, 0.5217, 0.6328], ["O", 0.8423, 0.3636, 0.8185], ["O", 0.3571, 0.3637, 0.3147], ["O", 0.2289, 0.8225, 0.0413], ["O", 0.8433, 0.0992, 0.0889], ["Si", 0.2332, 0.3217, 0.2698], ["O", 0.0833, 0.9517, 0.4183], ["O", 0.4908, 0.707, 0.7568], ["Si", 0.6791, 0.4155, 0.1148], ["O", 0.2206, 0.587, 0.1931], ["O", 0.1984, 0.3254, 0.1357], ["O", 0.4752, 0.4942, 0.6899], ["O", 0.9763, 0.0696, 0.2667], ["Si", 0.9483, 0.4276, 0.8725], ["O", 0.775, 0.8819, 0.0515], ["O", 0.3673, 0.9808, 0.9771], ["O", 0.7041, 0.0578, 0.9254], ["Be", 0.3579, 0.0991, 0.9211], ["O", 0.0004, 0.63, 0.7004], ["O", 0.4381, 0.76, 0.9661], ["Be", 0.5358, 0.7395, 0.8852], ["O", 0.6216, 0.3121, 0.8226], ["O", 0.549, 0.095, 0.7678], ["O", 0.6922, 0.368, 0.2541], ["O", 0.6781, 0.9457, 0.3378], ["Si", 0.9985, 0.9213, 0.8304], ["O", 0.0013, 0.786, 0.8688], ["Si", 0.8136, 0.4117, 0.5325], ["Si", 0.0548, 0.6618, 0.4651], ["O", 0.289, 0.6186, 0.4011], ["O", 0.4463, 0.0265, 0.5807], ["O", 0.7137, 0.946, 0.7331], ["O", 0.8078, 0.7534, 0.6992]]}, "structure_after_r2scan": {"lattice_angstrom": [[11.803, 0.013, 0.128], [0.013, 11.858, -0.079], [0.128, -0.079, 11.48]], "sites_fractional": [["Be", 0.3642, 0.7355, 0.728], ["O", 0.3926, 0.2339, 0.5012], ["O", 0.0331, 0.4685, 0.1489], ["O", 0.9162, 0.4632, 0.5894], ["Si", 0.4102, 0.356, 0.4425], ["Be", 0.1139, 0.3957, 0.053], ["O", 0.9206, 0.989, 0.9138], ["Si", 0.4383, 0.105, 0.4686], ["Si", 0.295, 0.0943, 0.2683], ["Si", 0.8192, 0.8882, 0.6662], ["Si", 0.1807, 0.4829, 0.8313], ["O", 0.7236, 0.3583, 0.6241], ["O", 0.7654, 0.1703, 0.7344], ["O", 0.2308, 0.9976, 0.1972], ["O", 0.9499, 0.9146, 0.7], ["Be", 0.6873, 0.7916, 0.0385], ["Si", 0.1967, 0.8694, 0.171], ["O", 0.9062, 0.2764, 0.203], ["Be", 0.0244, 0.5106, 0.6365], ["Si", 0.0216, 0.6559, 0.8427], ["O", 0.2665, 0.1976, 0.954], ["Si", 0.9575, 0.142, 0.1593], ["O", 0.2084, 0.4173, 0.949], ["O", 0.0633, 0.8664, 0.2031], ["O", 0.0675, 0.1546, 0.081], ["O", 0.6778, 0.5863, 0.7479], ["O", 0.377, 0.1557, 0.1775], ["Si", 0.7709, 0.8749, 0.4011], ["O", 0.9973, 0.36, 0.9825], ["O", 0.1525, 0.614, 0.8608], ["O", 0.1146, 0.5453, 0.5307], ["O", 0.3224, 0.6581, 0.627], ["O", 0.3071, 0.8373, 0.8076], ["Si", 0.7974, 0.2807, 0.2995], ["O", 0.5745, 0.6467, 0.5525], ["O", 0.0617, 0.4328, 0.7722], ["O", 0.6309, 0.7388, 0.1477], ["O", 0.3335, 0.0565, 0.775], ["O", 0.6043, 0.5852, 0.3251], ["Be", 0.7227, 0.6966, 0.8014], ["Si", 0.5391, 0.2825, 0.9361], ["O", 0.4813, 0.1657, 0.9729], ["O", 0.205, 0.1947, 0.3146], ["Si", 0.6837, 0.0725, 0.7923], ["Si", 0.1061, 0.5274, 0.2476], ["Si", 0.5657, 0.6336, 0.1928], ["O", 0.1284, 0.9683, 0.8252], ["Be", 0.4128, 0.4312, 0.7861], ["Be", 0.2212, 0.4966, 0.4501], ["Si", 0.8078, 0.0043, 0.999], ["O", 0.5532, 0.1278, 0.3945], ["O", 0.1587, 0.4262, 0.3347], ["O", 0.7334, 0.5141, 0.4605], ["O", 0.7976, 0.9149, 0.5331], ["O", 0.268, 0.7893, 0.2582], ["O", 0.9307, 0.6946, 0.5111], ["Be", 0.2624, 0.688, 0.5146], ["O", 0.937, 0.5632, 0.9047], ["O", 0.5963, 0.5213, 0.1165], ["Si", 0.6631, 0.6337, 0.445], ["Be", 0.1454, 0.8888, 0.5147], ["O", 0.8857, 0.8746, 0.3262], ["O", 0.3236, 0.4432, 0.5183], ["O", 0.8068, 0.4339, 0.0717], ["O", 0.289, 0.463, 0.7474], ["Be", 0.4844, 0.12, 0.107], ["Be", 0.1839, 0.197, 0.0578], ["O", 0.4304, 0.6421, 0.2123], ["Be", 0.924, 0.3899, 0.1037], ["Si", 0.5607, 0.604, 0.6868], ["O", 0.0437, 0.6182, 0.3309], ["O", 0.1493, 0.7533, 0.4975], ["O", 0.7227, 0.7469, 0.412], ["O", 0.4247, 0.3605, 0.8978], ["Si", 0.7399, 0.303, 0.7506], ["O", 0.3499, 0.0422, 0.3823], ["Si", 0.0046, 0.9408, 0.3113], ["O", 0.6603, 0.7436, 0.9102], ["Si", 0.3385, 0.8555, 0.958], ["Be", 0.9017, 0.6862, 0.6372], ["O", 0.838, 0.3297, 0.4223], ["Si", 0.3047, 0.6591, 0.2625], ["Si", 0.2444, 0.9548, 0.7466], ["O", 0.5855, 0.0718, 0.1692], ["O", 0.7465, 0.1587, 0.3047], ["Si", 0.6364, 0.0738, 0.2953], ["O", 0.2195, 0.9244, 0.6159], ["Be", 0.4509, 0.0609, 0.7041], ["Be", 0.6269, 0.4488, 0.3602], ["O", 0.537, 0.3976, 0.4339], ["Be", 0.3024, 0.3185, 0.9451], ["O", 0.6066, 0.3197, 0.0517], ["Be", 0.3494, 0.523, 0.6301], ["O", 0.8434, 0.3677, 0.8152], ["O", 0.3585, 0.3586, 0.3099], ["O", 0.2258, 0.8265, 0.0384], ["O", 0.8488, 0.0951, 0.095], ["Si", 0.2346, 0.3187, 0.2688], ["O", 0.0778, 0.9462, 0.4251], ["O", 0.4893, 0.7041, 0.7614], ["Si", 0.6807, 0.4153, 0.1145], ["O", 0.2179, 0.5818, 0.1861], ["O", 0.1993, 0.3212, 0.1328], ["O", 0.4769, 0.4946, 0.6885], ["O", 0.9791, 0.0707, 0.2745], ["Si", 0.9488, 0.4274, 0.8723], ["O", 0.7683, 0.8879, 0.0486], ["O", 0.368, 0.9834, 0.9801], ["O", 0.7109, 0.0723, 0.9293], ["Be", 0.3583, 0.0992, 0.9205], ["O", 0.9986, 0.6332, 0.7052], ["O", 0.4369, 0.7659, 0.9726], ["Be", 0.533, 0.7399, 0.8896], ["O", 0.6237, 0.3147, 0.8284], ["O", 0.555, 0.094, 0.7673], ["O", 0.6985, 0.376, 0.2572], ["O", 0.6771, 0.9517, 0.3423], ["Si", 0.0023, 0.9163, 0.8313], ["O", 0.0046, 0.785, 0.8773], ["Si", 0.8079, 0.4164, 0.53], ["Si", 0.0534, 0.6578, 0.467], ["O", 0.2863, 0.6159, 0.3976], ["O", 0.4527, 0.0296, 0.5785], ["O", 0.7246, 0.9503, 0.7434], ["O", 0.8048, 0.7533, 0.7022]]}, "run_times": ["r²SCAN and HSE06 on the channel's crystal in our DFT code (4 atoms): 11 s on 16 vCPUs (Intel Xeon).", "melt, quench and vibrations of the glass with PET-MAD, 6 runs (125 atoms): 1,884 to 1,982 s each on 4 vCPUs (AMD EPYC).", "r²SCAN relaxation of the glass in our DFT code, 6 runs (125 atoms): 118 to 364 s each on 16 vCPUs (AMD EPYC).", "levels of the glass in our DFT code, once with HSE06 and twice with dielectric-dependent PBE0, 6 runs (125 atoms): 246 to 397 s each on 16 vCPUs (AMD EPYC, Intel Xeon).", "melt and quench of the insulator on the channel with PET-MAD, 10 runs (307 atoms): 826 to 3,410 s each on 16 vCPUs (AMD EPYC, Intel Xeon).", "r²SCAN relaxation of the stack in our DFT code, 10 runs (397 atoms): 290 to 1,645 s each on 16 vCPUs (AMD EPYC, Intel Xeon)."]}